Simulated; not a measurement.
{"formula": "Li2Cu3SbO8", "space_group": "R-3", "property": "effective masses", "method": {"name": "r²SCAN without spin–orbit coupling or phonons, as the bare bands' conductivity masses, averaged over each edge's carriers at 300 K", "program": "The DFT code and BoltzTraP2 26.3.1"}, "notes": ["A carrier's mass is the harmonic mean over directions.", "The distance to the next band is the least at one k-point, among the states within 0.1 eV of the edge.", "Coordinates of k are in the reciprocal axes of the conventional cell.", "The remaining notes are on the crystal's structure and ground state.", "In our tests on oxides and fluorides of Cu or Ag that is beyond divalent, the gap in r²SCAN was typically 45 to 65% narrower than HSE06's, which may itself be too wide."], "caution": "Some of these results are doubtful; see the notes after them.", "structure": {"cell": {"a": 5.904, "c": 15.13}, "sites": [["Li", "6c", 0, 0, 0.3679], ["Cu", "9d", 0.5, 0, 0.5], ["Sb", "3a", 0, 0, 0], ["O", "6c", 0, 0, 0.2141], ["O", "18f", 0.0298, 0.4352, 0.7427]], "relaxed_in": "r²SCAN", "starting_structure": "a calculated one, made by putting other elements into a structure from the Materials Project or the Crystallography Open Database and relaxing it with the learned potential PET-OMat"}, "values": {"electron_mass_mₑ": 2.8, "electron_masses_by_direction_mₑ": {"in the ab plane": 2.4, "along c": 4.3}, "electron_density_of_states_mass_mₑ": 2.6, "effective_density_of_conduction_states_at_300_K_per_cm3": 1.1e+20, "conduction_bottom_at": "zone-boundary point k = (0, 0, 1.5)", "distance_to_the_next_conduction_band_eV": 0.63, "hole_mass_mₑ": 3.4, "hole_masses_by_direction_mₑ": {"in the ab plane": 3.3, "along c": 3.5}, "hole_density_of_states_mass_mₑ": 6.4, "effective_density_of_valence_states_at_300_K_per_cm3": 4.1e+20, "valence_top_at": "Γ", "distance_to_the_next_valence_band_eV": 0.01}, "ground_state": {"method": "r²SCAN", "program": "dft", "energy_above_hull_meV_per_atom": 35, "magnetic_order": "none"}, "notes_on_the_results": {"notes": ["The gap of these bands, 0.69 eV, is well under HSE06's with spin–orbit coupling, 2.05, but HSE06 can overstate the gaps of such compounds, so either may be the nearer."], "on_the_method": {"known_error": "We have no test on bands as narrow as its holes', whose masses depend strongly on the functional, and whose real carriers often hop as small polarons."}}, "run_times": {"this_property": ["r²SCAN single point with band energies (14 atoms, 162 k-points, bands at 60 k-points): 25 s on 4 vCPUs (Intel Xeon).", "r²SCAN single point with band energies, 4 runs (14 atoms, 162 k-points): from 13 s (bands at 296 k-points) to 20 s (bands at 320 k-points) on 16 vCPUs (Intel Xeon), summing to 59 s.", "BoltzTraP2, band interpolation and Boltzmann transport (14 atoms, 5 bands, 533 irreducible k-points): 6 s on 4 vCPUs (Intel Xeon).", "Together these used 18 vCPU-minutes."]}}